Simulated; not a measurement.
{"formula": "K3BP2", "space_group": "C2/c", "property": "band gap", "method": {"name": "HSE06, without phonons or spin–orbit coupling, but for the values that name the coupling", "program": "dft", "known_error": "In our tests on 150 semiconductors to which it gave 1 to 4 eV, HSE06 missed the measured gap by 0.3 eV on average, and was up to about 1 eV too narrow in ionic ones."}, "notes": ["HSE06's band edges were sought on its k-mesh, at points where the ground state's bands lie at or near their edges, and where its own levels pointed to a narrower gap. So a place that symmetry doesn't fix is usually taken from those bands, and is only rough.", "Coordinates of k are in the reciprocal axes of the conventional cell."], "structure": {"cell": {"a": 9.245, "b": 8.787, "c": 8.996, "beta": 111.52}, "sites": [["K", "4e", 0, 0.152, 0.25], ["K", "8f", 0.2049, 0.4492, 0.9829], ["B", "4e", 0, 0.7826, 0.25], ["P", "8f", 0.1279, 0.2217, 0.6443]], "relaxed_in": "r²SCAN+rVV10", "starting_structure": "a measured one from the Crystallography Open Database"}, "values": {"band_gap_eV": 2.41, "gap_type": "indirect", "valence_top_at": "zone-boundary point k = (0, 1, 0)", "conduction_bottom_at": "near k = (0.58, 0, −0.45)", "least_direct_gap_eV": 2.59, "least_direct_gap_at": "near k = (0.58, 0, −0.48)", "band_gap_with_spin_orbit_eV": 2.41}, "ground_state": {"method": "r²SCAN+rVV10", "program": "dft", "energy_above_hull_meV_per_atom": 0, "band_gap_eV": 1.98, "magnetic_order": "none"}, "notes_on_the_results": {"notes": ["Spin–orbit coupling doesn't change the gap in r²SCAN on this structure, and so is taken not to change HSE06's."]}, "run_times": {"this_property": ["HSE06 single point with band energies (12 atoms, 45 k-points, bands at 7 k-points): 21 s on 16 vCPUs (AMD EPYC).", "r²SCAN single point (12 atoms, 32 k-points): 10 s on 4 vCPUs (AMD EPYC).", "r²SCAN single point (12 atoms, 147 k-points): 8 s on 16 vCPUs (AMD EPYC).", "r²SCAN single point with band energies (12 atoms, 32 k-points, bands at 74 k-points): 10 s on 16 vCPUs (AMD EPYC).", "r²SCAN single point with band energies, 2 runs (12 atoms, 32 k-points): 12 s (bands at 15 k-points) and 13 s (bands at 30 k-points) on 4 vCPUs (AMD EPYC).", "r²SCAN+SOC single point with band energies (12 atoms, 32 k-points, with a search for the band edges over many further k-points): 17 s on 16 vCPUs (AMD EPYC).", "Together these used 17 vCPU-minutes.", "Of these, the runs added for a study of the band edges with spin–orbit coupling (methods run: r²SCAN, r²SCAN+SOC) used 12 vCPU-minutes.", "A calculation may also rest on runs that weren't added for it."]}}